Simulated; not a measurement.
{"formula": "NaSi3BO8", "space_group": "P-1", "property": "phonon spectrum", "method": {"name": "harmonic phonons by finite displacements in r²SCAN", "program": "The DFT code for the forces and phonopy 4.13 for the interpolation, with our own scripts for the force constants and sums", "known_error": "In our tests of r²SCAN on insulators without moments, the highest optical frequency at Γ, without any longitudinal shift, was typically 1.3% from the measured one (91 crystals) and the entropy at 298 K 1.2% (62), with nine in ten within about 6 and 4%, but one soft polar mode was 30% too low."}, "notes": ["The force constants are from frozen waves at 8 distinct wavevectors, on a superlattice that is at least 13 Å across.", "The LO–TO splitting is from Born charges and ε∞ found by perturbation theory with r²SCAN.", "The optical frequencies at Γ are without the shift of the longitudinal modes.", "The sums over the modes are given whether or not the crystal survives to each temperature, and leave out anharmonicity and thermal expansion.", "An instability between the calculated wavevectors could be missed, as could a weak one to a uniform strain.", "The Debye temperature is that of a Debye spectrum with the same mean frequency, and can lie far from the usual one, which rests on the sound waves.", "The dispersion's lines are in the reciprocal axes of the conventional cell, and run from Γ up to the wave that doubles the primitive cell. A point with * is interpolated, which is least sure for the lowest branches, and can make a real mode imaginary. At ζ = 0 the longitudinal modes have their shift for that direction.", "Wavevectors q are in the reciprocal axes of the conventional cell.", "The remaining notes are on the crystal's structure and ground state.", "The gap in r²SCAN is typically 20 to 30% too narrow, by our tests."], "structure": {"cell": {"a": 6.818, "b": 7.194, "c": 7.441, "alpha": 115.37, "beta": 100.68, "gamma": 107.03}, "sites": [["Na", "2i", 0.1322, 0.2629, 0.2483], ["Si", "2i", 0.2096, 0.8161, 0.1964], ["Si", "2i", 0.3192, 0.8028, 0.6009], ["Si", "2i", 0.3541, 0.5471, 0.8192], ["B", "2i", 0.2216, 0.173, 0.8523], ["O", "2i", 0.0035, 0.143, 0.8722], ["O", "2i", 0.2035, 0.7085, 0.3491], ["O", "2i", 0.2119, 0.9427, 0.7492], ["O", "2i", 0.2349, 0.6506, 0.982], ["O", "2i", 0.2721, 0.2801, 0.7303], ["O", "2i", 0.2748, 0.571, 0.6101], ["O", "2i", 0.3827, 0.3103, 0.0735], ["O", "2i", 0.4181, 0.0619, 0.3256]], "relaxed_in": "r²SCAN", "starting_structure": "a measured one from the Crystallography Open Database"}, "values": {"has_imaginary_modes": false, "highest_frequency_cm-1": 1251, "optical_frequencies_at_gamma_cm-1": [84, 101, 104, 113, 115, 138, 156, 183, 184, 191, 197, 197, 207, 208, 224, 232, 244, 248, 272, 290, 296, 306, 309, 315, 326, 338, 352, 375, 394, 406, 411, 426, 430, 440, 446, 455, 465, 467, 497, 500, 517, 531, 540, 579, 612, 637, 640, 684, 707, 724, 749, 778, 811, 859, 878, 896, 921, 944, 956, 966, 973, 1001, 1001, 1018, 1026, 1037, 1048, 1060, 1121, 1130, 1134, 1161, 1168, 1175, 1176], "highest_longitudinal_frequency_at_gamma_cm-1": 1251, "frequencies_at_zone_boundary_cm-1": {"q = (1/2, 0, 0)": [50, 71, 80, 100, 112, 116, 117, 128, 141, 166, 167, 180, 188, 194, 196, 200, 202, 208, 233, 237, 261, 281, 282, 288, 291, 304, 336, 340, 350, 361, 372, 389, 396, 411, 418, 418, 426, 455, 457, 474, 488, 496, 508, 530, 535, 537, 565, 614, 627, 662, 674, 720, 727, 761, 796, 800, 862, 886, 912, 914, 952, 952, 967, 973, 1006, 1007, 1029, 1032, 1053, 1061, 1102, 1116, 1133, 1146, 1163, 1168, 1179, 1227], "q = (1/2, 0, 1/2)": [58, 80, 88, 110, 114, 120, 121, 134, 135, 150, 170, 171, 178, 197, 202, 207, 213, 215, 231, 240, 262, 267, 284, 288, 298, 304, 332, 345, 347, 361, 372, 382, 395, 410, 420, 422, 440, 452, 462, 472, 488, 496, 505, 509, 536, 547, 563, 624, 643, 644, 658, 692, 759, 778, 784, 811, 865, 878, 895, 913, 944, 952, 966, 974, 1008, 1009, 1024, 1037, 1054, 1057, 1102, 1120, 1135, 1137, 1164, 1171, 1194, 1230], "q = (1/2, 1/2, 1/2)": [64, 66, 84, 112, 115, 128, 131, 149, 158, 165, 174, 177, 178, 181, 200, 203, 204, 236, 245, 245, 263, 275, 283, 286, 306, 322, 335, 342, 350, 352, 357, 365, 383, 384, 409, 429, 444, 446, 458, 461, 474, 487, 525, 528, 550, 571, 575, 598, 619, 633, 672, 719, 732, 770, 788, 806, 868, 877, 908, 926, 937, 954, 968, 974, 1007, 1011, 1027, 1033, 1056, 1059, 1084, 1125, 1137, 1156, 1179, 1180, 1188, 1196], "q = (1/2, 1/2, 0)": [66, 84, 94, 103, 103, 115, 124, 143, 148, 157, 158, 166, 186, 192, 196, 204, 220, 229, 236, 253, 259, 270, 278, 300, 306, 321, 326, 338, 346, 356, 369, 378, 382, 395, 418, 427, 428, 434, 457, 459, 484, 512, 524, 534, 536, 539, 574, 596, 637, 652, 677, 703, 748, 761, 781, 810, 874, 877, 906, 915, 938, 956, 973, 979, 1004, 1010, 1023, 1035, 1052, 1059, 1108, 1115, 1136, 1142, 1156, 1177, 1188, 1225], "q = (0, 1/2, 0)": [66, 76, 95, 100, 113, 116, 127, 128, 139, 150, 161, 169, 180, 184, 191, 214, 223, 234, 249, 255, 257, 263, 270, 303, 305, 323, 325, 339, 356, 357, 369, 377, 390, 401, 406, 412, 427, 434, 456, 468, 473, 488, 515, 528, 536, 546, 585, 596, 666, 683, 697, 712, 721, 729, 789, 813, 859, 872, 907, 910, 946, 949, 971, 976, 1001, 1007, 1020, 1029, 1055, 1056, 1096, 1103, 1125, 1144, 1176, 1185, 1202, 1218], "q = (0, 0, 1/2)": [68, 89, 94, 100, 112, 121, 130, 134, 142, 152, 158, 164, 180, 199, 209, 214, 222, 224, 228, 230, 240, 256, 268, 282, 309, 312, 334, 348, 356, 358, 370, 380, 395, 403, 420, 433, 443, 449, 453, 458, 480, 491, 508, 514, 536, 539, 582, 609, 663, 667, 673, 703, 732, 781, 787, 804, 844, 879, 895, 914, 942, 945, 976, 980, 1000, 1005, 1021, 1028, 1049, 1058, 1090, 1110, 1142, 1150, 1165, 1176, 1193, 1230], "q = (0, 1/2, 1/2)": [78, 82, 98, 102, 111, 119, 124, 133, 144, 159, 168, 172, 184, 191, 199, 205, 208, 228, 234, 251, 272, 277, 280, 300, 312, 312, 319, 333, 346, 363, 369, 381, 393, 394, 408, 424, 433, 449, 453, 462, 470, 478, 530, 534, 540, 540, 588, 610, 627, 654, 686, 691, 730, 777, 784, 810, 856, 860, 912, 916, 950, 954, 968, 992, 1005, 1015, 1025, 1028, 1052, 1055, 1085, 1117, 1131, 1152, 1152, 1183, 1187, 1223]}, "dispersion_cm-1": {"(ζ, 0, 0)": {"ζ = 0": [0, 0, 0, 84, 104, 104, 115, 117, 138, 156, 184, 186, 195, 197, 197, 207, 208, 224, 234, 245, 248, 273, 290, 297, 306, 309, 315, 326, 339, 353, 375, 394, 406, 413, 426, 433, 440, 452, 462, 467, 482, 497, 500, 517, 540, 542, 579, 614, 637, 654, 686, 707, 724, 749, 780, 811, 866, 878, 896, 922, 956, 957, 971, 973, 1001, 1018, 1023, 1037, 1045, 1060, 1103, 1121, 1130, 1161, 1161, 1168, 1175, 1221], "ζ = 1/4*": [49, 53, 81, 95, 102, 113, 121, 126, 143, 156, 160, 172, 191, 192, 197, 203, 209, 222, 225, 244, 261, 274, 279, 282, 298, 315, 324, 339, 350, 356, 372, 391, 401, 410, 422, 430, 437, 450, 461, 470, 484, 491, 506, 520, 536, 546, 568, 614, 638, 660, 675, 705, 738, 755, 789, 804, 862, 882, 900, 921, 950, 959, 968, 973, 1001, 1014, 1026, 1034, 1050, 1060, 1105, 1118, 1132, 1148, 1163, 1169, 1179, 1224], "ζ = 1/2": [50, 71, 80, 100, 112, 116, 117, 128, 141, 166, 167, 180, 188, 194, 196, 200, 202, 208, 233, 237, 261, 281, 282, 288, 291, 304, 336, 340, 350, 361, 372, 389, 396, 411, 418, 418, 426, 455, 457, 474, 488, 496, 508, 530, 535, 537, 565, 614, 627, 662, 674, 720, 727, 761, 796, 800, 862, 886, 912, 914, 952, 952, 967, 973, 1006, 1007, 1029, 1032, 1053, 1061, 1102, 1116, 1133, 1146, 1163, 1168, 1179, 1227]}, "(0, ζ, 0)": {"ζ = 0": [0, 0, 0, 84, 104, 104, 115, 115, 138, 156, 184, 190, 194, 197, 197, 207, 209, 224, 233, 244, 248, 274, 290, 296, 306, 309, 315, 326, 339, 352, 379, 394, 406, 412, 426, 432, 440, 446, 458, 467, 474, 500, 503, 517, 532, 540, 579, 613, 637, 669, 692, 707, 725, 749, 781, 811, 861, 878, 896, 923, 945, 956, 973, 974, 1001, 1010, 1018, 1037, 1039, 1060, 1081, 1121, 1130, 1161, 1165, 1175, 1176, 1237], "ζ = 1/4*": [42, 62, 72, 90, 102, 107, 112, 128, 137, 156, 172, 175, 184, 195, 197, 206, 218, 227, 241, 247, 261, 272, 280, 293, 303, 311, 324, 335, 349, 353, 376, 391, 402, 407, 417, 418, 425, 446, 452, 474, 478, 483, 510, 526, 533, 543, 582, 602, 659, 669, 690, 718, 722, 740, 784, 812, 860, 877, 900, 917, 943, 954, 969, 977, 1000, 1011, 1019, 1031, 1048, 1059, 1084, 1116, 1126, 1152, 1174, 1181, 1185, 1231], "ζ = 1/2": [66, 76, 95, 100, 113, 116, 127, 128, 139, 150, 161, 169, 180, 184, 191, 214, 223, 234, 249, 255, 257, 263, 270, 303, 305, 323, 325, 339, 356, 357, 369, 377, 390, 401, 406, 412, 427, 434, 456, 468, 473, 488, 515, 528, 536, 546, 585, 596, 666, 683, 697, 712, 721, 729, 789, 813, 859, 872, 907, 910, 946, 949, 971, 976, 1001, 1007, 1020, 1029, 1055, 1056, 1096, 1103, 1125, 1144, 1176, 1185, 1202, 1218]}, "(0, 0, ζ)": {"ζ = 0": [0, 0, 0, 84, 103, 104, 115, 115, 138, 156, 184, 187, 192, 197, 197, 207, 211, 224, 233, 245, 248, 273, 290, 296, 306, 309, 315, 326, 338, 354, 385, 394, 406, 419, 426, 432, 440, 447, 459, 467, 474, 498, 500, 517, 532, 540, 579, 615, 637, 654, 692, 707, 727, 749, 780, 811, 863, 878, 896, 924, 944, 956, 973, 984, 1001, 1005, 1018, 1036, 1037, 1060, 1079, 1125, 1130, 1161, 1164, 1170, 1175, 1241], "ζ = 1/4*": [42, 54, 78, 91, 99, 113, 121, 127, 144, 155, 167, 176, 183, 196, 199, 204, 208, 230, 237, 248, 257, 261, 269, 289, 307, 310, 325, 333, 346, 361, 383, 388, 401, 410, 417, 433, 443, 447, 453, 464, 477, 494, 505, 516, 533, 540, 581, 612, 650, 658, 684, 711, 724, 764, 785, 808, 853, 882, 893, 919, 942, 951, 974, 983, 999, 1006, 1019, 1030, 1045, 1059, 1083, 1117, 1138, 1153, 1167, 1174, 1183, 1236], "ζ = 1/2": [68, 89, 94, 100, 112, 121, 130, 134, 142, 152, 158, 164, 180, 199, 209, 214, 222, 224, 228, 230, 240, 256, 268, 282, 309, 312, 334, 348, 356, 358, 370, 380, 395, 403, 420, 433, 443, 449, 453, 458, 480, 491, 508, 514, 536, 539, 582, 609, 663, 667, 673, 703, 732, 781, 787, 804, 844, 879, 895, 914, 942, 945, 976, 980, 1000, 1005, 1021, 1028, 1049, 1058, 1090, 1110, 1142, 1150, 1165, 1176, 1193, 1230]}}, "density_of_states": {"bin_width_cm-1": 100, "percent_of_modes": [4, 15, 12, 12, 11, 7, 5, 5, 4, 8, 9, 8, 1]}, "mean_frequency_cm-1": 555, "mean_frequency_by_element_cm-1": {"Na": 168, "Si": 608, "B": 830, "O": 550}, "debye_temperature_of_the_mean_frequency_K": 1065, "widest_gap_cm-1": 31, "branch_groups": [{"branches": 47, "range_cm-1": [0, 588], "kinetic_energy_percent": {"O": 66, "Si": 19, "Na": 13}}, {"branches": 9, "range_cm-1": [594, 813], "kinetic_energy_percent": {"Si": 53, "O": 43}}, {"branches": 2, "range_cm-1": [844, 886], "kinetic_energy_percent": {"B": 60, "Si": 24, "O": 16}}, {"branches": 2, "range_cm-1": [892, 928], "kinetic_energy_percent": {"B": 59, "Si": 21, "O": 20}}, {"branches": 18, "range_cm-1": [936, 1251], "kinetic_energy_percent": {"O": 68, "Si": 20, "B": 12}}], "zero_point_energy_meV_per_atom": 103.3, "vibrational_free_energy_meV_per_atom": {"50 K": 103, "100 K": 102, "200 K": 96, "298 K": 84, "600 K": 20, "1000 K": -115}, "vibrational_entropy_J_per_K_mol_atoms": {"50 K": 0.8, "100 K": 3.2, "200 K": 8.7, "298 K": 13.9, "600 K": 26.5, "1000 K": 37.8}, "isochoric_heat_capacity_J_per_K_mol_atoms": {"50 K": 1.9, "100 K": 5.4, "200 K": 10.9, "298 K": 14.8, "600 K": 20.8, "1000 K": 23.2}, "isochoric_specific_heat_at_298_K_J_per_g_K": 0.782, "mean_on_site_force_constant_N_per_m": {"Na": 45, "Si": 780, "B": 484, "O": 402}, "rms_displacement_along_one_axis_at_298_K_Å": {"Na": 0.14, "Si": 0.068, "B": 0.075, "O": 0.094}, "rms_displacement_along_one_axis_at_0_K_Å": {"Na": 0.072, "Si": 0.041, "B": 0.051, "O": 0.057}, "rms_displacement_by_axis_at_298_K_Å": {"Na": {"a": 0.155, "b": 0.17, "c": 0.127}, "Si": {"a": 0.068, "b": 0.068, "c": 0.065}, "B": {"a": 0.07, "b": 0.071, "c": 0.079}, "O": {"a": 0.096, "b": 0.094, "c": 0.091}}}, "ground_state": {"method": "r²SCAN", "program": "dft", "energy_above_hull_meV_per_atom": 0, "magnetic_order": "none"}, "notes_on_the_results": {"notes": ["The zone's boundary is listed only where a wave doubles the cell. The softest mode there has 52% of its kinetic energy on O and 40% on Na. Na moves furthest."]}, "run_times": {"this_property": ["r²SCAN single point, 352 runs: from 7 s (26 atoms, 4×4×4 k-mesh) to 29 s (52 atoms, 32 k-points) on 16 vCPUs (AMD EPYC), summing to 1.8 h.", "r²SCAN DFPT permittivity and Born charges with their ground state (26 atoms, 36 k-points, further k-points of its own for the field's response): 21 s on 16 vCPUs (AMD EPYC).", "phonopy, phonon spectrum and thermal properties from given force constants (26 atoms): 27 s on 4 vCPUs (Intel Xeon).", "phonopy, phonon density of states from given force constants (26 atoms): 13 s on 4 vCPUs (Intel Xeon).", "phonopy, phonon dispersion from given force constants (26 atoms): 3 s on 4 vCPUs (Intel Xeon).", "Together these used 29 vCPU-hours."]}}